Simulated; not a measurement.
{"formula": "CaMgTe2", "space_group": "Pmmn", "property": "effective masses", "method": {"name": "r²SCAN+rVV10 without spin–orbit coupling or phonons, as the bare bands' conductivity masses, averaged over each edge's carriers at 300 K", "program": "The DFT code and BoltzTraP2 26.3.1", "known_error": "In our tests against HSE06 with spin–orbit coupling, r²SCAN's mean masses were 8% off for the electrons of 12 semiconductors and 13% off for the holes of nine, which were mostly too light."}, "notes": ["A carrier's mass is the harmonic mean over directions.", "The distance to the next band is the least at one k-point, among the states within 0.1 eV of the edge.", "Spin–orbit coupling on its heavy atoms can change the masses markedly.", "Coordinates of k are in the reciprocal axes of the conventional cell.", "The remaining notes are on the crystal's structure and ground state.", "The gap in r²SCAN+rVV10 is typically 20 to 30% too narrow, by our tests.", "With spin–orbit coupling a gap in r²SCAN+rVV10 is usually too narrow, so it needn't be nearer the real one than the gap without."], "structure": {"origin_choice": 2, "cell": {"a": 4.315, "b": 6.201, "c": 8.675}, "sites": [["Ca", "2a", 0.25, 0.25, 0.1286], ["Mg", "2a", 0.25, 0.25, 0.6213], ["Te", "2b", 0.25, 0.75, 0.1397], ["Te", "2b", 0.25, 0.75, 0.6089]], "relaxed_in": "r²SCAN+rVV10", "starting_structure": "a calculated one from the Alexandria database"}, "values": {"electron_mass_mₑ": 0.45, "electron_masses_by_direction_mₑ": {"along c": 0.4, "along a": 0.47, "along b": 0.51}, "electron_density_of_states_mass_mₑ": 0.74, "effective_density_of_conduction_states_at_300_K_per_cm3": 1.6e+19, "conduction_bottom_at": "zone-boundary point k = (0.5, 0, 0)", "distance_to_the_next_conduction_band_eV": 0.0, "hole_mass_mₑ": 0.58, "hole_masses_by_direction_mₑ": {"along b": 0.42, "along c": 0.65, "along a": 0.8}, "hole_density_of_states_mass_mₑ": 0.59, "effective_density_of_valence_states_at_300_K_per_cm3": 1.1e+19, "valence_top_at": "Γ", "distance_to_the_next_valence_band_eV": 0.02}, "ground_state": {"method": "r²SCAN+rVV10", "program": "dft", "energy_above_hull_meV_per_atom": 38, "magnetic_order": "none"}, "notes_on_the_results": {"notes": ["Two bands meet at the conduction bottom, to within 5 meV."]}, "run_times": {"this_property": ["r²SCAN+rVV10 single point with band energies (8 atoms, 54 k-points, bands at 54 k-points): 15 s on 4 vCPUs (AMD EPYC).", "r²SCAN+rVV10 single point with band energies, 5 runs (8 atoms, 54 k-points): from 9 s (bands at 261 k-points) to 14 s (bands at 320 k-points) on 16 vCPUs (AMD EPYC), summing to 57 s.", "BoltzTraP2, band interpolation and Boltzmann transport (8 atoms, 7 bands, 759 irreducible k-points): 20 s on 4 vCPUs (Intel Xeon).", "Together these used 18 vCPU-minutes."]}}